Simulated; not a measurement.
{"material": "amorphous SiO₂/largely crystalline HfO₂ with an oxide layer of 50% Ga and 50% Zr", "family": "dipole layers between amorphous silica and largely crystalline hafnia", "design": {"dopant": "Zr", "codopant": "Ga", "share": 50}, "added_cations_1e14_per_cm2": {"Ga": 3.63, "Zr": 3.63}, "method": "Learned potentials made this structure. NEP89 quenched the two films, and PET-MAD relaxed them, and then, with every mass set to 25 u, melted the middle of the stack at 5000 K, held it at 3200 K for 4.5 ps, cooled it to 1400 K in 9 ps and then to 100 K, and relaxed it. r²SCAN at 500 eV (PAW, Γ point, dipole correction) then relaxed it for up to 12 steps, towards 0.12 eV/Å. Atoms tagged 0 stayed where the potentials put them, and those tagged 2 moved as one body. The undoped stacks' and crystalline oxides' values were calculated beforehand in the DFT code, with the same PAW files. A threshold shift is the vacuum step of a blank, which is the same stack with a layer of HfO₂, less this stack's.", "check_against_measurements": "This method missed its check: for six elements, differences between mean shifts were 0.32 V off, where 0.25 was allowed and predicting no change gives 0.44. That supports a large change's direction, and not its size. The other quantities are unchecked. No measured shift was compared for Ga. No measured shift was compared for Zr.", "limits": "There is no silicon channel, gate metal or fixed charge, and the layer was put at the interface by hand. The potentials have no explicit long-range electrostatics. PET-MAD's energies favour large dipoles more than r²SCAN's do, so it probably exaggerates differences between layers. The slab's free faces can set its gap. The melt's height is fixed by an assumed volume for each oxide, which the added thickness mostly repeats.", "note": "This is one small glass. Its step scatters from glass to glass by 0.6 to 1.2 V, depending on the layer, so only the mean of many is a prediction. A state's shares are as the DFT code divides it among the atoms, and another division would give other shares.", "zero_of_the_shifts": "The blank only adds HfO₂ to HfO₂, which should shift nothing, yet its vacuum step lies 0.26 ± 0.05 V from that of the stack with no layer, for an unknown cause. So the zero of these shifts is unsure by about that much, and those from the blank were mostly more negative than the measured ones.", "threshold_shift_of_all_cells_V": {"mean": 0.006, "standard_error": 0.062, "cells": 125, "mean_from_the_stack_with_no_layer": 0.278}, "r2SCAN": {"vacuum_step_hafnia_less_silica_eV": -1.558, "slab_gap_eV": 2.881, "highest_filled_state_shares": {"O": 0.96, "Si": 0.03, "Hf": 0.0, "Zr": 0.01, "Ga": 0.0}, "lowest_empty_state_shares": {"O": 0.48, "Si": 0.07, "Hf": 0.0, "Zr": 0.0, "Ga": 0.45}, "threshold_shift_V": -0.03, "largest_force_left_eV_per_angstrom": 0.076, "dopants": {"Ga": {"effective_coordination_number": 3.72, "oxygen_bond_angstrom": 1.853, "share_of_its_oxygens_on_Si": 0.57, "share_of_its_oxygens_on_Hf": 0.5}, "Zr": {"effective_coordination_number": 4.98, "oxygen_bond_angstrom": 2.043, "share_of_its_oxygens_on_Si": 0.45, "share_of_its_oxygens_on_Hf": 0.6}}, "Si_O_Si_bridges": 38, "oxygens_on_one_Si": 20, "O_O_bonds": 0}, "structure_from_the_learned_potentials": {"cell_angstrom": [10.5, 10.5, 29.0], "elements": "O Si O O Si O O O O O O O Si Si O O Si Si O O Si O O O O O O Si Si O Si Si O Si Si Si O Si O O O Si Si O O O O O Si Si O O Si Si O O O O O O Si O O O O Si O O O O Si O O O O Hf O O Hf O O O O O O O Hf O O O O O O Hf O O O O Hf O O O Hf Hf O O Hf Hf O O O O O O O O Hf O Hf O Hf Hf O Hf O Hf O Hf O Hf Hf O Hf O O Hf O Hf Hf O O Hf O Hf O O O O Zr O O Zr O Ga Zr O O Ga Zr O Ga O O O Ga O", "tags": "1110101000100111000001001001111110110001010111110001001000010100101100101222221122111122212121221122121111222111111212221222212121112121222112111111111111111111111111", "positions_angstrom": [[4.179, 4.423, 13.113], [0.708, 8.068, 10.898], [8.637, 9.92, 11.594], [10.174, 3.996, 5.319], [7.634, 1.457, 13.92], [6.128, 1.006, 5.797], [10.368, 1.261, 10.918], [4.032, 7.667, 8.42], [0.287, 7.834, 7.635], [8.171, 8.088, 7.985], [1.006, 0.992, 13.247], [9.475, 1.37, 5.71], [5.433, 10.312, 6.691], [3.936, 1.731, 10.94], [8.126, 1.833, 12.417], [7.08, 10.464, 14.085], [9.619, 8.668, 8.385], [2.504, 10.096, 6.953], [2.319, 4.42, 5.698], [2.261, 8.677, 6.151], [0.765, 8.012, 6.091], [6.706, 7.109, 9.966], [1.303, 0.606, 6.58], [10.314, 9.224, 5.48], [6.48, 8.456, 12.222], [5.412, 8.695, 6.374], [7.575, 3.194, 5.621], [2.639, 4.215, 13.638], [0.679, 10.413, 14.452], [5.282, 1.44, 10.043], [5.645, 7.773, 11.077], [8.776, 0.947, 11.193], [0.279, 4.286, 9.802], [4.936, 7.294, 7.116], [5.231, 5.656, 13.08], [1.137, 0.534, 11.685], [6.409, 2.52, 7.923], [6.594, 1.3, 8.985], [6.242, 6.45, 7.563], [2.544, 0.816, 10.907], [8.523, 5.543, 8.543], [8.144, 5.448, 13.608], [10.264, 0.127, 6.364], [7.971, 1.298, 9.796], [3.344, 3.178, 10.491], [0.978, 9.421, 11.717], [4.797, 6.566, 11.806], [4.502, 8.844, 10.503], [9.132, 2.937, 6.028], [0.816, 5.0, 5.951], [6.099, 10.469, 8.174], [9.958, 8.411, 9.908], [6.217, 2.586, 6.298], [9.75, 4.507, 8.417], [0.299, 6.793, 11.748], [9.269, 3.171, 7.632], [0.504, 5.069, 7.549], [4.152, 6.164, 6.24], [0.719, 6.55, 5.387], [2.081, 7.751, 10.088], [3.755, 4.588, 6.47], [9.276, 4.612, 12.862], [2.544, 9.824, 8.545], [3.454, 4.271, 8.034], [9.811, 9.631, 14.238], [7.463, 6.754, 8.556], [6.737, 5.106, 12.854], [8.697, 1.918, 15.064], [3.888, 0.28, 6.55], [4.923, 3.544, 5.972], [3.276, 8.624, 9.447], [9.679, 10.195, 7.827], [6.363, 9.526, 17.993], [2.767, 2.508, 21.661], [0.041, 2.5, 21.856], [4.171, 7.749, 22.151], [2.799, 0.751, 23.612], [8.05, 0.752, 23.612], [10.489, 4.265, 18.475], [9.367, 6.028, 18.047], [0.035, 5.996, 21.86], [8.045, 4.251, 23.626], [9.117, 4.238, 20.013], [6.661, 4.314, 19.275], [1.387, 7.648, 19.563], [2.835, 2.911, 14.601], [9.418, 4.247, 22.151], [2.795, 4.248, 23.621], [0.36, 0.745, 23.67], [4.044, 2.551, 18.177], [2.758, 5.994, 21.664], [5.762, 4.166, 16.585], [8.008, 5.994, 21.666], [7.809, 6.093, 19.429], [8.017, 2.51, 21.665], [0.041, 9.495, 21.852], [9.172, 0.895, 19.72], [3.904, 7.706, 19.964], [1.508, 2.499, 23.243], [8.047, 7.747, 23.616], [0.794, 0.503, 16.018], [5.606, 7.754, 23.681], [5.156, 7.861, 18.243], [0.098, 0.735, 18.038], [1.365, 0.751, 19.722], [5.205, 6.33, 14.587], [4.171, 4.251, 22.15], [6.759, 2.502, 23.248], [5.287, 9.499, 21.859], [3.851, 9.606, 18.202], [9.278, 9.466, 17.988], [2.202, 5.432, 14.62], [9.146, 7.774, 19.951], [1.368, 4.249, 19.97], [6.608, 0.777, 19.868], [0.356, 7.748, 23.676], [7.574, 3.072, 16.21], [5.611, 0.751, 23.673], [9.423, 7.745, 22.148], [5.604, 4.251, 23.68], [7.804, 9.502, 19.474], [4.176, 0.752, 22.147], [2.795, 7.747, 23.618], [6.755, 6.0, 23.251], [5.292, 2.503, 21.858], [7.778, 2.476, 19.472], [5.284, 6.002, 21.865], [2.492, 9.5, 19.655], [2.765, 9.498, 21.663], [2.623, 5.905, 19.583], [10.484, 7.806, 18.111], [1.072, 2.568, 18.044], [1.507, 9.495, 23.243], [1.324, 9.598, 17.964], [8.017, 9.498, 21.664], [2.532, 2.502, 19.572], [0.353, 4.246, 23.677], [9.428, 0.747, 22.146], [6.757, 9.499, 23.245], [3.875, 0.766, 20.047], [1.191, 7.687, 16.429], [1.503, 5.995, 23.247], [6.619, 7.719, 19.758], [2.659, 9.577, 16.279], [6.364, 2.399, 14.53], [3.92, 4.274, 20.022], [9.013, 2.946, 17.748], [6.712, 1.965, 17.685], [5.175, 0.749, 18.345], [3.896, 7.923, 16.412], [1.626, 4.084, 12.408], [8.127, 8.95, 13.251], [4.387, 1.525, 12.496], [5.019, 4.188, 18.321], [4.398, 1.77, 14.421], [8.35, 7.015, 13.831], [7.893, 4.901, 15.206], [2.244, 3.966, 9.358], [2.631, 6.34, 16.273], [2.055, 9.494, 14.442], [0.199, 5.005, 11.86], [6.664, 6.657, 17.49], [1.481, 5.54, 17.819], [4.106, 0.5, 15.981], [6.338, 5.804, 15.903], [4.029, 5.881, 17.997]]}, "structure_after_r2SCAN": {"cell_angstrom": [10.5, 10.5, 29.0], "elements": "O Si O O Si O O O O O O O Si Si O O Si Si O O Si O O O O O O Si Si O Si Si O Si Si Si O Si O O O Si Si O O O O O Si Si O O Si Si O O O O O O Si O O O O Si O O O O Si O O O O Hf O O Hf O O O O O O O Hf O O O O O O Hf O O O O Hf O O O Hf Hf O O Hf Hf O O O O O O O O Hf O Hf O Hf Hf O Hf O Hf O Hf O Hf Hf O Hf O O Hf O Hf Hf O O Hf O Hf O O O O Zr O O Zr O Ga Zr O O Ga Zr O Ga O O O Ga O", "tags": "1110101000100111000001001001111110110001010111110001001000010100101100101222221122111122212121221122121111222111111212221222212121112121222112111111111111111111111111", "positions_angstrom": [[4.365, 4.502, 13.13], [0.752, 8.186, 10.883], [8.738, 10.069, 11.475], [10.174, 3.996, 5.319], [7.774, 1.695, 13.728], [6.128, 1.006, 5.797], [10.455, 1.373, 10.651], [4.032, 7.667, 8.42], [0.287, 7.834, 7.635], [8.171, 8.088, 7.985], [0.976, 1.289, 13.0], [9.475, 1.37, 5.71], [5.433, 10.312, 6.691], [4.022, 1.837, 10.924], [8.27, 2.025, 12.213], [7.218, 10.712, 13.944], [9.619, 8.668, 8.385], [2.504, 10.096, 6.953], [2.319, 4.42, 5.698], [2.261, 8.677, 6.151], [0.765, 8.012, 6.091], [6.733, 7.147, 9.966], [1.303, 0.606, 6.58], [10.314, 9.224, 5.48], [6.556, 8.585, 12.164], [5.412, 8.695, 6.374], [7.575, 3.194, 5.621], [2.724, 4.495, 13.478], [0.765, 10.757, 14.262], [5.366, 1.455, 10.087], [5.696, 7.882, 11.043], [8.883, 1.081, 11.02], [0.298, 4.363, 9.812], [4.936, 7.294, 7.116], [5.347, 5.815, 13.022], [1.192, 0.7, 11.501], [6.409, 2.52, 7.923], [6.594, 1.3, 8.985], [6.242, 6.45, 7.563], [2.63, 0.963, 10.792], [8.523, 5.543, 8.543], [8.304, 5.683, 13.489], [10.264, 0.127, 6.364], [8.027, 1.352, 9.663], [3.525, 3.314, 10.482], [1.052, 9.591, 11.597], [4.828, 6.678, 11.766], [4.541, 8.926, 10.459], [9.132, 2.937, 6.028], [0.816, 5.0, 5.951], [6.099, 10.469, 8.174], [9.974, 8.427, 9.906], [6.217, 2.586, 6.298], [9.75, 4.507, 8.417], [0.34, 6.968, 11.812], [9.269, 3.171, 7.632], [0.504, 5.069, 7.549], [4.152, 6.164, 6.24], [0.719, 6.55, 5.387], [2.117, 7.779, 10.102], [3.755, 4.588, 6.47], [9.394, 4.766, 12.784], [2.544, 9.824, 8.545], [3.454, 4.271, 8.034], [9.946, 9.875, 14.088], [7.463, 6.754, 8.556], [6.871, 5.339, 12.781], [8.866, 2.154, 14.848], [3.888, 0.28, 6.55], [4.923, 3.544, 5.972], [3.3, 8.648, 9.438], [9.679, 10.195, 7.827], [6.55, 9.944, 17.72], [2.952, 2.949, 21.376], [0.226, 2.941, 21.571], [4.356, 8.191, 21.867], [2.984, 1.192, 23.328], [8.236, 1.193, 23.328], [10.71, 4.69, 18.184], [9.61, 6.462, 17.776], [0.22, 6.438, 21.576], [8.23, 4.692, 23.342], [9.32, 4.673, 19.722], [6.865, 4.728, 18.999], [1.58, 8.061, 19.258], [2.762, 3.211, 14.469], [9.603, 4.688, 21.867], [2.98, 4.69, 23.337], [0.545, 1.186, 23.386], [4.232, 2.968, 17.921], [2.943, 6.435, 21.379], [5.924, 4.461, 16.339], [8.193, 6.436, 21.381], [8.027, 6.522, 19.144], [8.203, 2.952, 21.381], [0.226, 9.936, 21.568], [9.355, 1.315, 19.484], [4.096, 8.122, 19.686], [1.694, 2.94, 22.959], [8.233, 8.189, 23.332], [0.891, 0.908, 15.783], [5.791, 8.196, 23.396], [5.358, 8.284, 17.981], [0.26, 1.195, 17.788], [1.54, 1.189, 19.463], [5.27, 6.544, 14.496], [4.356, 4.692, 21.866], [6.945, 2.944, 22.964], [5.472, 9.94, 21.575], [4.034, 9.999, 17.954], [9.453, 9.912, 17.723], [2.388, 5.826, 14.329], [9.345, 8.213, 19.664], [1.555, 4.696, 19.694], [6.781, 1.192, 19.621], [0.541, 8.189, 23.391], [7.777, 3.35, 15.966], [5.796, 1.192, 23.389], [9.608, 8.187, 21.864], [5.789, 4.692, 23.395], [7.982, 9.937, 19.202], [4.362, 1.194, 21.863], [2.981, 8.189, 23.334], [6.94, 6.441, 22.967], [5.477, 2.944, 21.574], [7.967, 2.888, 19.22], [5.469, 6.444, 21.58], [2.663, 9.932, 19.383], [2.95, 9.939, 21.378], [2.821, 6.339, 19.287], [10.674, 8.266, 17.819], [1.292, 2.993, 17.767], [1.692, 9.936, 22.959], [1.493, 10.045, 17.709], [8.202, 9.939, 21.379], [2.712, 2.927, 19.294], [0.538, 4.688, 23.393], [9.613, 1.188, 21.861], [6.943, 9.941, 22.961], [4.049, 1.192, 19.768], [1.466, 8.109, 16.196], [1.689, 6.436, 22.963], [6.817, 8.145, 19.491], [2.837, 9.985, 16.042], [6.555, 2.703, 14.303], [4.117, 4.714, 19.739], [9.237, 3.3, 17.497], [6.914, 2.334, 17.457], [5.341, 1.154, 18.075], [4.125, 8.375, 16.127], [1.822, 4.405, 12.157], [8.231, 9.174, 13.148], [4.424, 1.673, 12.494], [5.212, 4.591, 18.079], [4.501, 2.277, 14.316], [8.508, 7.245, 13.708], [8.095, 5.203, 15.095], [2.315, 4.052, 9.421], [2.902, 6.753, 15.969], [2.211, 9.943, 14.221], [0.264, 5.178, 11.719], [6.89, 7.043, 17.257], [1.756, 5.902, 17.499], [4.28, 0.973, 15.84], [6.526, 6.107, 15.744], [4.276, 6.312, 17.711]]}, "run_times": ["melt and quench of 2 cells with the learned potential PET-MAD, 64 runs (166 atoms): 2,154 to 4,766 s each on 4 vCPUs (AMD EPYC, Intel Xeon).", "r²SCAN relaxation, 128 runs (166 atoms): 99 to 749 s each on 16 vCPUs (AMD EPYC, Intel Xeon).", "HSE06 single point, 4 runs (166 atoms): 464 to 892 s each on 16 vCPUs (AMD EPYC, Intel Xeon)."]}